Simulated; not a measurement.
{"formula": "CuMgAs2O7", "space_group": "P2_1/c", "property": "orbital make-up of the electronic states", "method": {"name": "r²SCAN+U (U = 3 eV on Cu), with Löwdin's projections of the states", "program": "our DFT code", "known_error": "In our tests on eleven compounds of Cr to Ni, VASP's U, which acts on other orbitals than our DFT code's, gave the d states 1 to 9 points more of the valence edge, in one made the lowest empty state another band's, and moved the d states' centre up by up to 0.4 eV and the anion's p down by up to 0.6 in the five where those were compared, while another choice of orbitals often changes a share by 10 to 60% of itself."}, "notes": ["Our DFT code projects the states on free atoms' orbitals, made orthogonal by Löwdin's method, and our own script averages over energy, so counts and shares are approximate.", "A shell's centre is the mean energy of the middle 80% of its filled states, over all its element's atoms, and its marks are the means around their 10% and 90% points. Its count includes its share of the bonds, so a formally empty shell has one too.", "What a shell has below the lowest energy that is counted, as in the 2s bands of N, O and F, is left out, so its count can be short.", "Energies are from the valence-band top, and states are counted down to −12 eV, or −17 for As 4s. A shell may have gaps between its marks, so its centre is a mean and needn't be a level. Weight in a distant band can pull a mark far out, and the centre too.", "The U lowers the filled states of the shell that it acts on and raises the empty ones, so these figures depend on its size.", "The shares of the highest filled and the lowest empty state are means over any states that are degenerate with them. Those within 0.3 eV can differ, since a flatter band nearby can outweigh that state.", "The rest of the states lies in shells that aren't named, such as most elements' outer s, or in no orbital, as between the atoms. Most metals' empty p shells aren't projected on, so their neighbours' counts and shares take in part of that weight.", "The remaining notes are on the crystal's structure and ground state.", "In our tests on ten oxides and oxychlorides of divalent Cu, the gap in r²SCAN with a U missed measured ones by 0.4 eV on average, and was from 1.0 too narrow to 0.4 too wide.", "r²SCAN+U can choose the wrong magnetic order, or give one to a crystal that really has none."], "caution": "The crystal's structure or ground state is in some doubt; see the notes after the results.", "values": {"filled_shells": {"Cu 3d": {"electrons_per_atom": 9.2, "centre_eV": -2.9, "lower_mark_eV": -5.1, "upper_mark_eV": -0.8}, "As 4s": {"electrons_per_atom": 0.5, "centre_eV": -8.86, "lower_mark_eV": -10.0, "upper_mark_eV": -5.9}, "As 4p": {"electrons_per_atom": 1.2, "centre_eV": -4.91, "lower_mark_eV": -7.2, "upper_mark_eV": -2.3}, "O 2p": {"electrons_per_atom": 5.1, "centre_eV": -2.56, "lower_mark_eV": -6.3, "upper_mark_eV": -0.5}}, "shares_within_0.3_eV_of_the_valence_band_top_percent": {"O 2p": 82, "Cu 3d": 15, "As 4p": 1, "the rest": 2}, "shares_within_0.3_eV_of_the_conduction_band_bottom_percent": {"Cu 3d": 70, "O 2p": 22, "As 4p": 1, "As 4s": 1, "the rest": 6}, "shares_of_the_highest_filled_state_percent": {"O 2p": 90, "Cu 3d": 9, "the rest": 1}, "shares_of_the_lowest_empty_state_percent": {"Cu 3d": 70, "O 2p": 20, "As 4p": 2, "As 4s": 1, "the rest": 6}}, "structure": {"cell": {"a": 7.111, "b": 8.433, "c": 9.57, "beta": 113.23}, "sites": [["Cu", "4e", 0.2039, 0.0624, 0.3346], ["Mg", "4e", 0.2642, 0.0685, 0.8907], ["As", "4e", 0.0362, 0.7242, 0.9668], ["As", "4e", 0.4535, 0.7325, 0.2661], ["O", "4e", 0.0099, 0.0775, 0.6619], ["O", "4e", 0.0665, 0.6012, 0.3995], ["O", "4e", 0.1339, 0.2346, 0.4513], ["O", "4e", 0.2636, 0.6529, 0.1028], ["O", "4e", 0.3483, 0.2431, 0.2887], ["O", "4e", 0.3931, 0.592, 0.8119], ["O", "4e", 0.4861, 0.5923, 0.3963]], "relaxed_in": "r²SCAN+U (U = 3 eV on Cu)", "starting_structure": "a calculated one from the Materials Project"}, "ground_state": {"method": "r²SCAN+U", "program": "our DFT code", "energy_above_hull_meV_per_atom": 2, "magnetic_order": "antiferromagnetic"}, "notes_on_the_results": {"notes": ["The remaining notes are on the crystal's structure and ground state.", "The electrons with a U may settle in several states, and this is the lowest that a search found in this cell."]}, "run_times": {"this_property": ["Our DFT code, r²SCAN+U single point with density of states (44 atoms, 36 k-points, 441-point k-mesh for the density of states, spin-polarised): 12 min on 16 vCPUs (Intel Xeon)."]}}